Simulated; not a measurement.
{"formula": "C13H10N2O3", "space_group": "P-1", "property": "refractive index and optical absorption", "method": {"name": "r²SCAN+rVV10 by independent particles, moved to HSE06's gap, without excitons, local fields, phonons or spin–orbit coupling", "program": "dft", "known_error": "In our tests on three crystals of molecules or rare-gas atoms the refractive index was 6 to 9% too high, partly because their relaxed cells are denser than the measured ones."}, "notes": ["Local fields, which are strong in a molecule or a molecular ion, would lower the index most along its bonds, and can halve the birefringence, though they hardly changed a carbonate's.", "The onsets rest on HSE06's gap, which is too narrow in such crystals, and leave out excitons, which lower a real edge and so take back much of that error, or reverse it. In our two tests, that gap lay 0.3 and 0.4 eV above the measured edge of absorption.", "Coordinates of k are in the reciprocal axes of the conventional cell."], "caution": "The crystal's structure or ground state is in some doubt; see the notes after the results.", "values": {"refractive_index_at_long_wavelengths": 1.88, "electronic_permittivity": 3.55, "refractive_index_at_589_nm": 1.99, "refractive_index_at_589_nm_by_polarisation": {"at 24° from b": 1.66, "at 15° from a": 1.96, "at 36° from c": 2.29}, "birefringence_at_long_wavelengths": 0.476, "birefringence_at_589_nm": 0.625, "abbe_number": 8.1, "onset_of_direct_absorption_at_1_per_μm_eV": 2.86, "onset_above_band_gap_eV": 0.1, "onset_of_direct_absorption_at_10_per_μm_eV": 2.92, "direct_absorption_at_589_nm_per_μm": 0, "efficiency_of_an_ideal_solar_cell_0.5_μm_thick_by_direct_absorption_percent": 5.5}, "structure": {"cell": {"a": 5.196, "b": 7.904, "c": 12.945, "alpha": 100.91, "beta": 98.59, "gamma": 92.15}, "sites": [["C", "2i", 0.0651, 0.4507, 0.1563], ["C", "2i", 0.0793, 0.3527, 0.7008], ["C", "2i", 0.1195, 0.441, 0.806], ["C", "2i", 0.1465, 0.6266, 0.3677], ["C", "2i", 0.2037, 0.9345, 0.8046], ["C", "2i", 0.1993, 0.8456, 0.701], ["C", "2i", 0.288, 0.4287, 0.2252], ["C", "2i", 0.3302, 0.5158, 0.3308], ["C", "2i", 0.4005, 0.063, 0.8475], ["C", "2i", 0.3936, 0.8838, 0.6434], ["C", "2i", 0.4089, 0.7889, 0.5336], ["C", "2i", 0.4043, 0.896, 0.2078], ["C", "2i", 0.4077, 0.9887, 0.3098], ["H", "2i", 0.0102, 0.754, 0.5011], ["H", "2i", 0.0336, 0.3818, 0.0743], ["H", "2i", 0.0472, 0.7439, 0.6673], ["H", "2i", 0.0587, 0.9049, 0.8516], ["H", "2i", 0.2227, 0.2687, 0.6706], ["H", "2i", 0.2975, 0.4281, 0.8584], ["H", "2i", 0.2566, 0.9634, 0.355], ["H", "2i", 0.2545, 0.7947, 0.1711], ["H", "2i", 0.4303, 0.343, 0.196], ["H", "2i", 0.5048, 0.4998, 0.3839], ["O", "2i", 0.2446, 0.1096, 0.0074], ["O", "2i", 0.3798, 0.2224, 0.4989], ["O", "2i", 0.4391, 0.7168, 0.0099], ["N", "2i", 0.1783, 0.719, 0.474], ["N", "2i", 0.4029, 0.1589, 0.956]], "relaxed_in": "r²SCAN+rVV10", "starting_structure": "a measured one from the Crystallography Open Database"}, "ground_state": {"method": "r²SCAN+rVV10", "program": "dft", "energy_above_hull_meV_per_atom": 314, "magnetic_order": "none"}, "notes_on_the_results": {"notes": ["Every transition is moved up by 0.77 eV, which makes the least direct gap 2.86 eV, as in HSE06. The band gap in HSE06 is 2.76 eV, and without phonons nothing is absorbed between the two.", "The transition across r²SCAN+rVV10's least direct gap, at the zone-boundary point k = (0.5, −0.5, 0), is weak: its Kane energy 2|p|²/m is 0.20 eV, as a mean over polarisations. The first transition at that point whose mean Kane energy is 1 eV or more lies 1.36 eV higher. But absorption is strong just above that gap, so the transition across the least direct gap doesn't describe the edge.", "Some polarisation reaches 1 per μm at 2.86 eV, and at 3.00 eV all of them do, a spread of 0.14 eV. The first polarisation lies at 28° from c and the last at 24° from a, 82° apart.", "Up to 10 eV, the mean ε₂, smoothed by 0.1 eV, has 5 peaks, of which the lowest in energy and the most prominent are 1.9 at 3.0 eV, 3.3 at 4.7 eV, 2.7 at 5.2 eV and 6.3 at 6.2 eV.", "Sunlight (AM1.5G) offers 3.5 mA/cm² above the band gap of 2.76 eV, of which a film 500 nm thick on a mirror, with no reflection at its front, absorbs 2.5 by direct transitions. With only the radiative loss of a perfect absorber with that gap, a film's efficiency would be 5.5%.", "The remaining notes are on the crystal's structure and ground state.", "Its volume ends 8% smaller and its cell's b ends 6% shorter than in the measured structure from which it began. The calculation leaves out thermal and zero-point expansion.", "In our tests on crystals of molecules, so narrow a gap in r²SCAN+rVV10 was typically 25 to 40% narrower than HSE06's, which may itself be too narrow."]}, "run_times": {"this_property": ["HSE06 single point with band energies (56 atoms, 20 k-points, bands at 8 k-points): 41 s on 32 vCPUs (Intel Xeon).", "r²SCAN+rVV10 single point with independent-particle optics (56 atoms, 36 k-points, 18-point k-mesh for the optics, 219 bands, k·p interpolation between the k-points): 30 s on 16 vCPUs (Intel Xeon).", "r²SCAN+rVV10 single point with independent-particle optics (56 atoms, 36 k-points, 1 k-point for the optics, 72 empty bands): 18 s on 16 vCPUs (AMD EPYC).", "Together these used 35 vCPU-minutes."]}}